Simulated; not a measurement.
{"formula": "UCl3F", "space_group": "C2/m", "property": "phonon spectrum", "method": {"name": "harmonic phonons by finite displacements in r²SCAN+rVV10", "program": "Our DFT code for the forces and phonopy 4.13 for the interpolation, with our own scripts for the force constants and sums", "known_error": "In our tests of r²SCAN, 11 of 136 crystals with a measured structure had an imaginary mode, and in 7 crystals whose lowest mode was at 20i to 73i cm⁻¹, VASP's lay within 9 cm⁻¹ of it."}, "notes": ["The LO–TO splitting is from Born charges and ε∞ found by perturbation theory in our DFT code with PBEsol+U, on the crystal as relaxed in PBEsol+U, with a U of 4 eV on uranium, so the longitudinal modes and the highest frequency are less sure than the rest.", "The optical frequencies at Γ are without the shift of the longitudinal modes.", "The zone's boundary is listed only where a wave doubles the cell.", "A negative frequency is an imaginary one.", "Wavevectors q are in the reciprocal axes of the conventional cell.", "The vibrations are calculated without spin–orbit coupling, which can shift them with such heavy atoms.", "The remaining notes are on the crystal's structure and ground state.", "A partly filled 5f shell has several states in r²SCAN, and a calculation can end in one that is up to 0.1 eV per atom above the lowest, with another gap and another ranking of the magnetic orders. In our tests against measurement, r²SCAN bound uranium's fluorides and chlorides too strongly, by 0.06 to 0.24 eV per atom, and most at its highest valences.", "The ground state's moments on uranium are the spins alone, without the orbital moments that spin–orbit coupling brings. The real moments on uranium, and their order, may be quite different, or they may vanish.", "r²SCAN puts the filled 5f levels of uranium too high and the empty ones too low, so the real gap may be much wider than r²SCAN's, as it was by 1.5 to 2 eV in our tests of three dioxides.", "With spin–orbit coupling a gap in r²SCAN+rVV10 is usually too narrow, so it needn't be nearer the real one than the gap without.", "r²SCAN+rVV10 can choose the wrong magnetic order, or give one to a crystal that really has none."], "caution": "Some of these results are doubtful; see the notes after them.", "values": {"has_imaginary_modes": null, "highest_frequency_cm-1": 482, "optical_frequencies_at_gamma_cm-1": [46, 56, 66, 86, 87, 94, 102, 105, 107, 127, 157, 157, 162, 163, 185, 192, 207, 215, 230, 250, 261, 270, 281, 301, 302, 430, 443], "highest_longitudinal_frequency_at_gamma_cm-1": 482, "frequencies_at_zone_boundary_cm-1": {"q = (1, 0, 1/2)": [-9, 39, 58, 62, 67, 78, 81, 81, 93, 111, 112, 118, 139, 142, 168, 172, 187, 190, 192, 197, 201, 225, 256, 264, 269, 281, 309, 309, 444, 445], "q = (1/2, 1/2, 0)": [26, 46, 56, 68, 71, 76, 80, 87, 90, 98, 108, 121, 128, 148, 165, 171, 178, 186, 186, 196, 209, 248, 262, 276, 279, 280, 298, 300, 434, 443], "q = (1, 0, 0)": [36, 44, 56, 59, 72, 80, 84, 87, 94, 102, 107, 119, 128, 151, 156, 161, 185, 185, 194, 205, 212, 225, 267, 272, 279, 286, 289, 301, 443, 444], "q = (0, 0, 1/2)": [36, 41, 54, 58, 75, 86, 86, 92, 94, 97, 108, 115, 116, 157, 168, 170, 177, 178, 187, 210, 219, 227, 255, 261, 283, 290, 291, 313, 444, 456], "q = (1/2, 1/2, 1/2)": [42, 42, 62, 67, 80, 81, 87, 95, 96, 100, 106, 108, 143, 155, 156, 162, 183, 188, 190, 191, 208, 236, 254, 268, 284, 286, 295, 315, 444, 454]}, "dispersion_cm-1": {"(ζ, 0, 0)": {"ζ = 0": [0, 0, 0, 46, 57, 66, 86, 87, 94, 102, 105, 107, 127, 157, 158, 162, 185, 192, 203, 215, 230, 232, 251, 261, 270, 281, 302, 302, 431, 443], "ζ = 1/6*": [-5, 4, 17, 50, 57, 67, 86, 87, 94, 99, 104, 111, 129, 156, 159, 163, 185, 191, 200, 214, 230, 230, 252, 261, 273, 281, 299, 305, 431, 443], "ζ = 1/2*": [20, 20, 50, 60, 67, 73, 79, 87, 90, 93, 104, 120, 133, 152, 163, 168, 184, 186, 190, 210, 217, 228, 261, 262, 280, 285, 290, 306, 435, 444], "ζ = 1": [36, 44, 56, 59, 72, 80, 84, 87, 94, 102, 107, 119, 128, 151, 156, 161, 185, 185, 194, 205, 212, 225, 267, 272, 279, 286, 289, 301, 443, 444]}, "(0, ζ, 0)": {"ζ = 0": [0, 0, 0, 46, 57, 66, 86, 87, 94, 102, 105, 107, 148, 157, 158, 163, 166, 185, 192, 207, 215, 250, 261, 270, 281, 301, 301, 302, 430, 443], "ζ = 1/2*": [31, 33, 56, 65, 71, 78, 83, 91, 91, 100, 106, 109, 141, 152, 159, 163, 176, 186, 192, 200, 210, 248, 262, 270, 279, 292, 293, 308, 436, 443], "ζ = 1": [36, 44, 56, 59, 72, 80, 84, 87, 94, 102, 107, 119, 128, 151, 156, 161, 185, 185, 194, 205, 212, 225, 267, 272, 279, 286, 289, 301, 443, 444]}, "(0, 0, ζ)": {"ζ = 0": [0, 0, 0, 46, 57, 66, 86, 87, 94, 105, 107, 107, 127, 157, 157, 162, 185, 192, 200, 212, 215, 230, 261, 270, 273, 281, 302, 310, 443, 463], "ζ = 1/4*": [25, 28, 49, 56, 66, 74, 84, 89, 95, 96, 98, 116, 128, 155, 163, 166, 181, 187, 190, 210, 218, 229, 259, 261, 282, 284, 296, 314, 444, 460], "ζ = 1/2": [36, 41, 54, 58, 75, 86, 86, 92, 94, 97, 108, 115, 116, 157, 168, 170, 177, 178, 187, 210, 219, 227, 255, 261, 283, 290, 291, 313, 444, 456]}}, "density_of_states": {"bin_width_cm-1": 25, "percent_of_modes": [1, 6, 10, 15, 8, 4, 9, 12, 4, 3, 7, 9, 4, 0, 0, 0, 0, 6, 1, 0], "percent_imaginary": "<0.1"}, "mean_frequency_cm-1": null, "zero_point_energy_meV_per_atom": null, "vibrational_entropy_J_per_K_mol_atoms": null, "isochoric_heat_capacity_J_per_K_mol_atoms": null}, "structure": {"cell": {"a": 10.646, "b": 8.345, "c": 7.591, "beta": 136.2}, "sites": [["U", "4i", 0.1282, 0, 0.3625], ["Cl", "4i", 0.2039, 0, 0.7777], ["Cl", "8j", 0.047, 0.3101, 0.3116], ["F", "4i", 0.1551, 0, 0.1063]], "relaxed_in": "r²SCAN+rVV10", "starting_structure": "a calculated one from the Alexandria database"}, "ground_state": {"method": "r²SCAN+rVV10", "program": "our DFT code", "energy_above_hull_meV_per_atom": 23, "magnetic_order": "ferromagnetic", "kind_of_order_is_decided_in_this_method": false}, "notes_on_the_results": {"notes": ["The force constants are from frozen waves at 6 distinct wavevectors, on a superlattice that is at least 13 Å across. One more wave was calculated, where the interpolation was imaginary. One further wave was calculated apart, and the interpolation doesn't use it.", "It isn't settled whether any mode is imaginary. The lowest calculated mode is 9i cm⁻¹ at q = (1, 0, 1/2). That mode's stiffness is within the calculation's noise of zero. It has 50% of its kinetic energy on U, 39% on Cl and 11% on F.", "The sums over the modes don't count as values, since they need every mode to be real, which is in doubt. With every imaginary mode taken as a real one of the same size, the sums over the zone give a mean frequency of 178 cm⁻¹, a zero-point energy of 33.0 meV per atom, and at 298 K an entropy of 34.9 and a heat capacity of 23.1 J/(K·mol of atoms). The lowest gap in the spectrum runs from 320 to 430 cm⁻¹.", "The forces are those of its calculated ferromagnetic order at 0 K.", "The dispersion's lines are in the reciprocal axes of the conventional cell, and run from Γ up to the wave that doubles the primitive cell. A point with * is interpolated, which is least sure for the lowest branches, and can make a real mode imaginary. At ζ = 0 the longitudinal modes have their shift for that direction. Here the interpolation may well make the lowest modes too soft.", "The remaining notes are on the crystal's structure and ground state.", "The crystal's relaxation moved far from the starting structure.", "The crystal's strongest bonds, judged by their lengths, formed layers before its relaxation, and now form a three-dimensional network.", "The magnetic order is undecided, since the lowest states are too close to rank with confidence.", "The gap depends on the order: in r²SCAN+rVV10 and on the same k-points, another state, with opposed spins and no net moment, has a gap that is 0.09 eV wider."]}, "run_times": {"this_property": ["Our DFT code, r²SCAN+rVV10 single point, 100 runs (spin-polarised): from 2.1 min (10 atoms, 256 k-points) to 3.3 h (80 atoms, 32 k-points) on 16 vCPUs, summing to 51 h.", "Our DFT code, PBEsol+U single point, 5 runs (10 atoms, spin-polarised): from 7 s (3×3×3 k-mesh, light settings) to 87 s (180 k-points) on 4 vCPUs, summing to 2.7 min.", "Our DFT code, PBEsol+U search for the lowest filling of the orbitals, 2 runs (10 atoms, 16 k-points, spin-polarised, light settings): 8 to 52 s each on 4 vCPUs.", "Our DFT code, PBEsol+U relaxation (10 atoms, 45 k-points, spin-polarised, 7 steps): 2.4 min on 4 vCPUs (Intel Xeon).", "Our DFT code, PBEsol+U single point with band energies, 3 runs (10 atoms, 180 k-points, spin-polarised): from 23 s (bands at 46 k-points) to 55 s (bands at 69 k-points) on 16 vCPUs (Intel Xeon), summing to 2.2 min.", "Our DFT code, PBEsol+U DFPT permittivity and Born charges with their ground state (10 atoms, 4×4×4 k-mesh, 4×4×4 k-mesh for the field's response in a reduced basis, 6×6×6 k-mesh for the sum of the electric susceptibility, spin-polarised): 1.9 min on 16 vCPUs (Intel Xeon).", "phonopy, phonon spectrum and thermal properties from given force constants (10 atoms): 4 s on 4 vCPUs (AMD EPYC).", "Our DFT code, r²SCAN+rVV10 single point, with its SCF unconverged, 2 runs (80 atoms, 32 k-points, spin-polarised): 3.7 to 4.0 h each on 16 vCPUs (Intel Xeon).", "phonopy, phonon density of states from given force constants (10 atoms): 2 s on 4 vCPUs (Intel Xeon).", "phonopy, phonon dispersion from given force constants (10 atoms): 1 s on 4 vCPUs (Intel Xeon).", "Together these used 937 vCPU-hours."]}}